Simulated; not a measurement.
{"formula": "GaAlTeO6", "space_group": "P4_2nm", "property": "lattice thermal conductivity", "of": {"temperature_K": 600}, "method": {"name": "the phonons' Boltzmann equation with three-phonon, four-phonon and isotope scattering, and wave-like tunnelling between branches, on forces from r²SCAN", "program": "The DFT code, phono3py 4.13 and FourPhonon 1.3, with our own scripts for the force constants", "known_error": "In our test of r²SCAN near 300 K on 44 crystals that are bonded in three dimensions, it lay typically 13% above single crystals' measured values and 50% above polycrystals', and one in ten was off by a factor of 2."}, "notes": ["Ga and Al are ordered here on sites with like surroundings, over which a real sample may mix them at random. The conductivity is the ordered model's. Scattering by disorder is left out, so the disordered alloy's may be several times lower, above all where it mixes unlike masses.", "The conductivity is a mean over directions, for the perfect lattice as it is at 0 K, whether or not that survives to this temperature.", "The force constants were fitted to the forces in 78 randomly displaced supercells, with Born charges found by perturbation theory with r²SCAN.", "The strongest bonds set the cubic forces' share, which says little of a loosely held atom.", "The carriers' medians are weighted by the heat that each mode carries, and that of the free path needn't be the product of the other two. These medians follow whichever modes still carry the heat, so more scattering can raise them.", "Branches are counted from the lowest at each wavevector.", "The phonons' mesh has 405 wavevectors, and a listed mode's share of the heat is that of all its equivalent wavevectors together. The modes nearest Γ also stand for the longer waves that the mesh misses, so their shares, and those of the lowest frequencies, depend on the mesh.", "Tunnelling between branches is in the conductivity, and is left out of the shares of the heat and of the medians.", "Wavevectors q are in the reciprocal axes of the conventional cell.", "The values leave out spin–orbit coupling.", "The remaining notes are on the crystal's structure and ground state.", "The gap in r²SCAN is typically 20 to 30% too narrow, by our tests."], "values": {"conductivity_W_per_m_K": 10, "conductivity_by_axis_W_per_m_K": {"a": 10, "b": 10, "c": 11}, "isotopically_pure_conductivity_W_per_m_K": 10, "conductivity_in_100_nm_grains_W_per_m_K": 7.1, "conductivity_by_axis_within_one_100_nm_grain_W_per_m_K": {"a": 7.1, "b": 7.1, "c": 6.9}, "frequency_below_which_heat_is_carried_in_100_nm_grains_cm-1": {"50%": 123, "90%": 301}, "percent_of_heat_by_the_lowest_three_branches_in_100_nm_grains": 64, "lattice_thermal_diffusivity_mm2_per_s": 2.7, "isochoric_heat_capacity_MJ_per_m3_K": 3.72, "heat_carriers": {"median_free_path_nm": 33, "median_speed_km_per_s": 4.4, "median_lifetime_ps": 6.1, "percent_of_heat_capacity_that_carries_half_the_heat": 0.81}, "frequency_below_which_heat_is_carried_cm-1": {"50%": 98, "90%": 232}, "percent_of_heat_by_frequency_cm-1": {"0 to 50": 15, "50 to 100": 37, "100 to 150": 24, "150 to 200": 11, "200 to 250": 3, "250 to 300": 3, "300 to 350": 3, "over 350": 4}, "percent_of_heat_by_branch": {"1": 33, "2": 17, "3": 23, "4": 4, "5": 7, "6": 1, "7 to 54": 14}, "modes_that_carry_the_most_heat": [{"branch": 3, "at": "q = (1/9, 0, 1/5)", "equivalent_wavevectors": 8, "frequency_cm-1": 91, "speed_km_per_s": 8.0, "lifetime_ps": 10, "percent_of_heat": 5.0}, {"branch": 3, "at": "q = (0, 0, 1/5)", "equivalent_wavevectors": 2, "frequency_cm-1": 68, "speed_km_per_s": 8.9, "lifetime_ps": 31, "percent_of_heat": 4.8}, {"branch": 3, "at": "q = (1/9, 0, 0)", "equivalent_wavevectors": 4, "frequency_cm-1": 59, "speed_km_per_s": 7.1, "lifetime_ps": 19, "percent_of_heat": 4.3}, {"branch": 1, "at": "q = (1/9, 0, 0)", "equivalent_wavevectors": 4, "frequency_cm-1": 39, "speed_km_per_s": 4.7, "lifetime_ps": 36, "percent_of_heat": 3.5}, {"branch": 1, "at": "q = (1/9, 1/9, 0)", "equivalent_wavevectors": 4, "frequency_cm-1": 39, "speed_km_per_s": 3.4, "lifetime_ps": 77, "percent_of_heat": 3.3}, {"branch": 1, "at": "q = (1/9, 1/9, 1/5)", "equivalent_wavevectors": 8, "frequency_cm-1": 52, "speed_km_per_s": 3.9, "lifetime_ps": 29, "percent_of_heat": 2.9}, {"branch": 1, "at": "q = (1/9, 0, 1/5)", "equivalent_wavevectors": 8, "frequency_cm-1": 50, "speed_km_per_s": 4.4, "lifetime_ps": 20, "percent_of_heat": 2.8}, {"branch": 1, "at": "q = (2/9, 1/9, 1/5)", "equivalent_wavevectors": 16, "frequency_cm-1": 80, "speed_km_per_s": 4.6, "lifetime_ps": 9.6, "percent_of_heat": 2.2}], "heat_capacity_weighted_anharmonic_linewidth_percent_of_frequency": 2.0, "cubic_forces_at_classical_thermal_displacements_percent_of_harmonic": 16, "four_phonon_percent_of_heat_carrying_phonons_scattering": 5, "tunnelling_percent_of_conductivity": 6}, "structure": {"cell": {"a": 4.506, "c": 8.854}, "sites": [["Ga", "2a", 0, 0, 0], ["Al", "2a", 0, 0, 0.3303], ["Te", "2a", 0, 0, 0.6654], ["O", "4c", 0.1907, 0.1907, 0.4973], ["O", "4c", 0.1965, 0.1965, 0.1697], ["O", "4c", 0.1988, 0.1988, 0.8283]], "relaxed_in": "r²SCAN", "starting_structure": "a calculated one from the Alexandria database"}, "ground_state": {"method": "r²SCAN", "program": "dft", "energy_above_hull_meV_per_atom": 3, "magnetic_order": "none"}, "notes_on_the_results": {"notes": ["The conductivity would be 5% higher without four-phonon scattering, and 1% higher in the relaxation-time approximation.", "Our own correction for the longest sound waves, which phono3py's mesh samples poorly, gives 14% of the conductivity.", "The grains' walls are taken to scatter every phonon. The conductivity in grains includes 0.58 W/(m K) of tunnelling, which was calculated again with the walls' scattering added to the modes' widths. The values by axis within one grain include tunnelling.", "Tunnelling isn't calculated again for the mean values without four-phonon scattering and with one isotope of each element, but is held at 0.57 W/(m K).", "By the fitted force constants, the lowest optical mode at Γ is 132 cm⁻¹, moving the atoms mostly perpendicular to c, with 52% of its kinetic energy on Te and 39% on Ga; and the lowest mode of the waves that double the cell, at Z, is 82 cm⁻¹, moving the atoms mostly perpendicular to c, with 43% of its kinetic energy on Te, 26% on Ga and 24% on O. A mode can be low because its atoms are heavy, so these shares needn't show which atom is held most loosely.", "A separate calculation of its harmonic spectrum, by frozen waves, found no imaginary mode at its own wavevectors."]}, "run_times": {"this_property": ["Drawing of randomly displaced supercells: 3 s on 4 vCPUs (AMD EPYC).", "r²SCAN single point, 24 runs: from 11 s (54 atoms, 6 k-points) to 22 s (72 atoms, 4 k-points) on 4 vCPUs (AMD EPYC), summing to 7.1 min.", "r²SCAN single point, 58 runs: from 8 s (54 atoms, 12 k-points) to 18 s (90 atoms, 2×2×2 k-mesh) on 16 vCPUs, summing to 12 min.", "r²SCAN DFPT permittivity and Born charges with their ground state (18 atoms, 72 k-points, further k-points of its own for the field's response): 33 s on 16 vCPUs (AMD EPYC).", "phono3py and FourPhonon, phonon Boltzmann transport with three-phonon scattering and randomly sampled four-phonon processes, after a fit of force constants to given forces (18 atoms, 405 three-phonon q-points): 3.0 min on 16 vCPUs (Intel Xeon).", "Together these used 4.6 vCPU-hours."]}}